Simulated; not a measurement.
{"formula": "Ba3BiO", "space_group": "Pm-3m", "property": "barrier to an atom's migration", "of": {"atom": "O", "mechanism": "interstitial", "path": "the easiest"}, "method": {"name": "r²SCAN+rVV10 in a supercell, on paths from nudged elastic bands in the learned potential PET-MAD", "program": "Our DFT code, with UPET 0.3.1 and ASE 3.30 for the paths", "known_error": ""}, "notes": ["The barrier is the least energy, above the lowest form of one isolated interstitial, at which the hops that were found join into an endless path. The energy to make the interstitial, its binding to other defects, and zero-point motion are left out.", "The supercell has 80 atoms and repeats every 15.3 Å, with the crystal's lattice held. The interstitial is neutral, since the crystal is a metal.", "The potential's own figures and the hops' lengths come from structures that the learned potential PET-MAD relaxed and DFT didn't. The potential was trained on r²SCAN.", "The search follows a limited number of forms and hops, and can miss a lower path.", "Fixed settings of the search for hops, unless a run says otherwise: BFGS relaxes the defect's forms to 0.015 eV/Å or for 150 steps, whichever comes first. Each hop is first relaxed halfway along, in up to 5 of the roomiest ways past the atoms in between. Only hops that may bear on a barrier, and a few more, get a band, by one of those ways. Another way gets one only if its middle lies below that band's top, so a lower way can be missed. A band starts with 5 to 9 images between its ends, and has springs of 1 eV/Å² and the improved tangent. FIRE moves it to 0.3 eV/Å or for 25 steps, and then, with its top image climbing and looser limits for the others, to 0.04 eV/Å or for 80 steps. A band that passes a resting place is split there. A top image that hasn't settled is then moved on its own, by BFGS. A hop is given up if its ends relax to other places, if over 0.12 eV/Å is left on its top image, or if an atom jumps over 2.2 Å between images. In a larger cell BFGS relaxes each form and saddle to 0.01 eV/Å or for 110 steps, with a saddle kept from moving along its unstable mode, or along its band if none is found. It counts as lost there if its fastest atom's distance to one of its 4 nearest neighbours changes by over 0.3 Å. Any band still running 120 minutes into the search is stopped, and so is any relaxation at 180 minutes.", "Fixed settings of the denser bands in PET-MAD: up to 12 hops that still have no saddle, and may decide the easiest path or the barrier that was asked for, get such bands from two starts, and keep the lower. Those have 7 to 35 images between their ends, whatever number the run has set, and springs of 5 eV/Å². FIRE moves them whole for up to 250 steps, and only then do their top images climb, by BFGS. They are given up 220 minutes into the search, and in this potential the search's other two limits on time are 180 minutes longer than usual.", "Fixed settings of DFT's correction of a hop: it takes up to 10 quasi-Newton steps, which start from the potential's force constants and move no atom over 0.2 Å. They end once the next is predicted to change the energy by under 0.02 eV, or 0.06 after the last that is allowed, and that change is added. A saddle whose first forces reach 0.15 eV/Å (rms) is also tested by a step off it, if any step is left.", "The values leave out spin–orbit coupling."], "caution": "Some of these results are doubtful; see the notes after them.", "values": {"barrier_eV": 0.66, "path_crosses_the_crystal": "in all three directions", "hops_calculated_in_DFT": [{"between": "form A and form B", "length_Å": 2.48, "saddle_above_the_lowest_form_eV": 0.66}, {"between": "form B and form B", "length_Å": 3.09, "direction": "along ⟨100⟩", "saddle_above_the_lowest_form_eV": 0.67}, {"between": "form B and form B", "length_Å": 2.25, "direction": "along ⟨100⟩", "saddle_above_the_lowest_form_eV": 0.67}], "energy_above_the_lowest_form_eV": {"form A": 0.0, "form B": 0.66}, "neighbours_of_the_moving_atom": {"at_the_limiting_saddle": "3 Ba at 2.26 to 2.34 Å and 1 Bi at 3.03 Å", "nearest_other_atom_there": "O at 2.75 Å", "nearest_Ba_there_had_they_not_moved": "1.99 to 2.50 Å"}, "by_the_learned_potential_alone": {"barrier_without_size_correction_eV": 0.62, "energies_along_the_limiting_hop_without_size_correction_eV": [0.0, 0.15, 0.34, 0.48, 0.61, 0.62, 0.6], "limiting_hop_bows_by_Å": 0.6}}, "structure": {"cell": {"a": 5.412}, "sites": [["Ba", "3c", 0, 0.5, 0.5], ["Bi", "1a", 0, 0, 0], ["O", "1b", 0.5, 0.5, 0.5]], "relaxed_in": "r²SCAN+rVV10", "starting_structure": "a calculated one from the Alexandria database"}, "ground_state": {"method": "r²SCAN+rVV10", "program": "our DFT code", "energy_above_hull_meV_per_atom": 25, "magnetic_order": "none"}, "repeats": [{"of": "a search for hops corrected by DFT", "report": ["Barrier for interstitial O, with the same supercell, interstitial and saddle calculated again in VASP: 0.67 eV. For the interstitial, DFT's energy is that of a structure which the potential relaxed and DFT didn't, since DFT's forces on it were already small.", "Only the lowest interstitial and the limiting saddle were repeated. The hops, and any correction for the cell's size, come from structures that the potential relaxed and DFT didn't."]}], "notes_on_the_results": {"notes": ["As the potential relaxes it in this supercell, without DFT, the interstitial can rest in several forms. Form A is at (0.00, 0.00, 0.50), with 4 Ba at 2.50 Å and 2 Bi at 3.15 Å. Form B, which is 0.57 eV higher, is at (0.29, 0.29, 0.29), with 3 Ba at 2.28 Å, 1 Bi at 3.09 Å and 1 O at 2.71 Å.", "For the interstitial, DFT's energy is that of a structure which the potential relaxed and DFT didn't, since DFT's forces on it were already small.", "The barrier isn't corrected for the strain between the defect and its periodic copies, which is often worth 0.1 eV. The potential's correction, from a cell of 320 atoms (21.6 Å), wasn't applied, since not every form and saddle could be followed into that cell.", "On the potential's interstitial and saddle, r²SCAN+rVV10 found forces of 0.05 eV/Å (rms). Relaxing the saddle in r²SCAN+rVV10 moved atoms by up to 0.08 Å. That took 1 step for the saddle.", "Of 6 candidate hops, the potential has a finished band for 5. With no correction for the cell's size, it has the limiting hop's top at 0.62 eV. The lowest hops that this calculation left to the potential are one from form B to form B, in which 2 atoms move together, by 1.99 and 1.99 Å, with its top at 0.74 eV; another from form B to form B, in which 2 atoms move together, by 1.99 and 1.99 Å, at 0.78 eV. Those with no finished band include one from form B to form B, in which 2 atoms move, by 1.99 and 1.99 Å, whose roughly relaxed middle lies at 4.39 eV.", "In the supercell the potential has 0.62 eV for the saddle that limits its own easiest path, and on the same structures, with no atom moved, a second potential, PET-OMat, has 0.83 eV."]}, "run_times": {"this_property": ["The learned potential PET-MAD, relaxations and nudged elastic bands for an interstitial's hops, then single points of the smaller cell in PET-OMat (81 atoms, at least 5 paths, minima and saddles relaxed again with 321 atoms): 17 min on 16 vCPUs (AMD EPYC).", "The learned potential PET-MAD, finite-difference Hessian to precondition DFT's steps, 5 runs (81 atoms): 46 to 53 s each on 4 vCPUs (Intel Xeon), summing to 4.2 min.", "Our DFT code, r²SCAN+rVV10 single point, 9 runs (81 atoms, 3×3×3 k-mesh): 81 s to 7.8 min each on 16 vCPUs, summing to 34 min.", "Together these used 14 vCPU-hours."]}}